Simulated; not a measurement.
{"formula": "RbCoNpSe3", "space_group": "P2_1/m", "property": "magnetic ground state among collinear orders", "method": {"name": "r²SCAN+rVV10", "program": "dft", "known_error": "On compounds of Ce, Yb and the actinides in our tests, it told rightly whether a magnet has a net moment or is an antiferromagnet in 29 of 41, and gave moments to 30 of 43 that have no magnetic order."}, "notes": ["The moments are spins alone, and a site's is that within a sphere whose radius is about 0.4 of its atom's shortest bond.", "A label such as Se1 counts that element's sites, in the structure's order.", "The values with spin–orbit coupling rest on a further run, with no atom moved and the spins started along c. All the others leave it out. A small change in an actinide's spin doesn't show that the coupling matters little.", "The polarisation is averaged over about 0.1 eV.", "Moments that are too large can reverse the polarisation's sign, as they do in iron.", "A partly filled 5f shell has several states in r²SCAN, and a calculation can end in one that is up to 0.1 eV per atom above the lowest, with another gap and another ranking of the magnetic orders.", "The moments on neptunium are the spins alone, without the orbital moment, which opposes the spin and is usually as large or larger. The real moments on neptunium, and their order, may be quite different, or they may vanish.", "In our tests, without rVV10, r²SCAN made most magnetic metals' net moments too large, a few by over half. A weak moment can be several times too large, and even a large one may not be real.", "r²SCAN puts the filled 5f levels of neptunium too high and the empty ones too low, which can close a gap, and then makes its magnetic order and spin polarisation unreliable.", "Without a U, r²SCAN+rVV10 can turn an insulating sulfide or selenide with moments into a metal, as r²SCAN did GaV₄S₈ in our tests, though most such metals had no gap in HSE06 either.", "r²SCAN puts the magnetic metals Cr, Fe and Co too low in energy beside many of their compounds, so this crystal's energy above the hull may be too high."], "caution": "Some of these results are doubtful; see the notes after them.", "values": {"magnetic_order": "ferrimagnetic", "kind_of_order_is_decided_in_this_method": false, "net_moment_μB_per_formula_unit": 0.21, "magnetisation_T": 0.014, "site_moments_μB": {"Co": [2.13, -2.17], "Np": [3.5, -3.13], "Se1": [0.07, -0.07], "Se2": [0.04, -0.04], "Se3": [0.11, -0.11]}, "spin_polarisation_at_fermi_level_percent": 41, "with_spin_orbit": {"sizes_of_spin_moments_μB": {"Co": 2.14, "Np": {"from": 2.97, "to": 3.33}}, "net_spin_moment_μB_per_formula_unit": 0.2}, "without_it_on_the_same_k_points": {"sizes_of_spin_moments_μB": {"Co": 2.19, "Np": {"from": 3.27, "to": 3.48}}, "net_spin_moment_μB_per_formula_unit": 0.14}, "list_of_orders_from_another_structure_or_filling": [{"order": "spins opposed in half of the Co–Co pairs at 2.75 Å, half of the Co–Np pairs at 3.42 Å, half of the Np–Np pairs at 4.22 Å and none of the Co–Np pairs at 7.65 Å", "energy_meV_per_magnetic_atom": -15.9}, {"order": "spins opposed in none of the Co–Co pairs at 2.75 Å, all of the Co–Np pairs at 3.42 Å, none of the Np–Np pairs at 4.22 Å and none of the Co–Np pairs at 7.65 Å", "energy_meV_per_magnetic_atom": -15.2}, {"order": "the ground state's order (spins opposed in none of the Co–Co pairs at 2.75 Å, all of the Co–Np pairs at 3.42 Å, all of the Np–Np pairs at 4.22 Å and all of the Co–Np pairs at 7.65 Å)", "energy_meV_per_magnetic_atom": -15.0}, {"order": "Co opposed to Np (spins opposed in none of the Co–Co pairs at 2.75 Å, all of the Co–Np pairs at 3.42 Å, none of the Np–Np pairs at 4.22 Å and all of the Co–Np pairs at 7.65 Å)", "energy_meV_per_magnetic_atom": -14.8}, {"order": "spins opposed in all of the Co–Co pairs at 2.75 Å, half of the Co–Np pairs at 3.42 Å, none of the Np–Np pairs at 4.22 Å and half of the Co–Np pairs at 7.65 Å", "energy_meV_per_magnetic_atom": -10.8}, {"order": "parallel spins", "energy_meV_per_magnetic_atom": 0}]}, "structure": {"cell": {"a": 9.317, "b": 4.127, "c": 9.597, "beta": 109.35}, "sites": [["Rb", "2e", 0.2041, 0.25, 0.2352], ["Co", "2e", 0.0834, 0.25, 0.582], ["Np", "2e", 0.6805, 0.25, 0.1584], ["Se", "2e", 0.1129, 0.25, 0.8495], ["Se", "2e", 0.5349, 0.25, 0.8399], ["Se", "2e", 0.8032, 0.25, 0.4745]], "relaxed_in": "r²SCAN+rVV10", "starting_structure": "a calculated one from the Alexandria database"}, "ground_state": {"method": "r²SCAN+rVV10", "program": "dft", "energy_above_hull_meV_per_atom": 31}, "notes_on_the_results": {"notes": ["Another order lies about as low in the rougher runs, and the net moment is small, so the kind of order isn't decided.", "By their coarse meshes of k-points, the list's energies can be several meV off.", "The runs in the list of orders had another structure, spin state or filling of the orbitals than the ground state, so their energies don't measure the coupling of its spins.", "Spins are parallel out to 2.74 Å, and opposed in all of the Co–Np pairs at 3.42 Å and in none of the Co–Co pairs at 4.13 Å.", "This is the lowest state found from 26 collinear starts. The list's distances and energies, per Co or Np atom, are from rougher runs with fewer k-points, on the structure to which parallel spins first relaxed. With the two compared states relaxed and with the full k-points, this state lies 6.9 meV per Co or Np atom below parallel spins. The order that is lowest in the list ends 4.7 meV per Co or Np atom above this one. The list leaves out further states, from −14.5 up.", "Parallel spins gain 21 meV per Co or Np atom by a distortion that changes the crystal's symmetry, to which an opposed order led, and the comparison allows for that. Much of that gain may come from another filling of the f orbitals, and not from the atoms' moves.", "In its magnetic order, a distortion shifts atoms by up to 0.09 Å, which is averaged out in the structure that is given. Before that averaging, half of Np has 6 Se at 2.85 to 2.96 Å and half has 6 Se (2 at 2.83, 1 at 2.84 and 3 at 2.85 Å).", "Spin–orbit coupling takes the ground state's density of states at the Fermi level from 0.16 to 0.07 per eV per atom."]}}